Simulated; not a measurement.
{"formula": "BiMnSe2Br", "space_group": "Pnma", "property": "lattice thermal conductivity", "of": {"temperature_K": 600}, "method": {"name": "the phonons' Boltzmann equation with three-phonon, four-phonon and isotope scattering but none by spins, and wave-like tunnelling between branches, on forces from r²SCAN+rVV10", "program": "The DFT code, phono3py 4.13 and FourPhonon 1.3, with our own scripts for the force constants", "known_error": "In our tests near 300 K, some in PBEsol, crystals that were too anharmonic for this method or had imaginary modes came out at 0.3 to 4 times the measured value."}, "notes": ["The crystal is taken as perfectly ordered, and any mixing of its elements on one kind of site, as in a solid solution, would usually lower the conductivity, and greatly if their masses differ widely.", "An element's sites are numbered in the order in which the structure lists them.", "Wavevectors q are in the reciprocal axes of the conventional cell.", "The vibrations are calculated without spin–orbit coupling, which can shift them with such heavy atoms.", "The remaining notes are on the crystal's structure and ground state.", "Without spin–orbit coupling, the gap in r²SCAN+rVV10 of a compound of Pb, Bi or Po can be far wider than the real one, as it is in PbTe and Bi₂Te₃.", "With spin–orbit coupling a gap in r²SCAN+rVV10 is usually too narrow, so it needn't be nearer the real one than the gap without.", "r²SCAN+rVV10 can choose the wrong magnetic order, or give one to a crystal that really has none."], "caution": "Some of these results are doubtful; see the notes after them.", "values": {"conductivity_W_per_m_K": null}, "structure": {"cell": {"a": 9.868, "b": 4.022, "c": 12.853}, "sites": [["Bi", "4c", 0.1968, 0.25, 0.0318], ["Mn", "4c", 0.4943, 0.25, 0.76], ["Se", "4c", 0.2487, 0.25, 0.6792], ["Se", "4c", 0.445, 0.25, 0.3814], ["Br", "4c", 0.067, 0.25, 0.3897]], "relaxed_in": "r²SCAN+rVV10", "starting_structure": "a calculated one from the Open Quantum Materials Database"}, "ground_state": {"method": "r²SCAN+rVV10", "program": "dft", "energy_above_hull_meV_per_atom": 0, "magnetic_order": "antiferromagnetic"}, "notes_on_the_results": {"notes": ["The conductivity isn't settled, since at 600 K the calculated widths of its phonons are on average 8.9% of their frequencies, and we trust this perturbation theory only up to 8%. The fitted force constants give no imaginary phonon.", "The solution itself came to 0.63 W/(m K), as a mean over directions. That and the figures below may be far off, and count as no values. In our tests, crystals that were too anharmonic mostly came out at 0.4 to 0.9 times their measured conductivities, but CuI at 4 times. The force constants were fitted to the forces in 36 randomly displaced supercells, with Born charges found by perturbation theory with PBEsol+U, on the crystal as relaxed in that, with a U of 3.9 eV on Mn.", "By direction, the solution came to 0.58 W/(m K) along a, 0.86 along b and 0.45 along c.", "The forces are those of the antiferromagnetic state that was calculated, at 0 K. Its spins then have less symmetry than the crystal, so the fit averages the force constants over their domains, and misses the harmonic forces by 0.5%. Heat that the spins carry is left out, and so is their scattering of phonons. That scattering would lower the lattice's part, above all where the spins are disordered. In our test at 300 K, MnF₂, MnO and MnTe, and NiO and Fe₂O₃ with a U, came out at 0.7 to 1.4 times their measured conductivities, but Cr₂O₃ at 3.4 times.", "The heat capacity is 1.61 MJ/(m³ K). In displacements as large as classical thermal motion's, the cubic forces are 27% of the harmonic ones. The strongest bonds set that figure, which says little of a loosely held atom. Over all the modes, most of which carry little heat, the phonons' widths are on average 8.9% of their frequencies. Four-phonon collisions make 14% of the scattering of those that carry the heat.", "Half of the heat is carried by phonons below 28 cm⁻¹, and nine tenths below 109, in a spectrum that reaches 225. Half is carried by free paths of over 7.6 nm, in modes that hold 0.82% of the heat capacity. Half is carried by phonons that are faster than 1.4 km/s, and half by those that live longer than 5.5 ps. These medians follow whichever modes still carry the heat, so more scattering can raise them.", "By frequency, in steps of 20 cm⁻¹ from zero, the shares of the heat are 29, 36, 12, 9, 3, 3, 2 and 2%, with 4% above 160. By branch, counted from the lowest at each wavevector, the first 6 carry 26, 16, 18, 4, 3 and 1%, and the other 54 together 32%.", "These are the 8 modes with the largest shares of the heat on this mesh of 325 wavevectors, each with its number of equivalent wavevectors, its frequency, speed and lifetime, and their joint share: branch 3 at q = (0, 0, 1/5), ×2, 15 cm⁻¹, 2.8 km/s, 28 ps, 3.8%; branch 1 at q = (0, 1/13, 1/5), ×4, 14 cm⁻¹, 1.7 km/s, 28 ps, 3.3%; branch 3 at q = (0, 1/13, 0), ×2, 22 cm⁻¹, 3.3 km/s, 11 ps, 2.9%; branch 1 at q = (0, 1/13, 0), ×2, 11 cm⁻¹, 1.8 km/s, 34 ps, 2.6%; branch 1 at q = (1/5, 0, 0), ×2, 12 cm⁻¹, 1.6 km/s, 36 ps, 2.6%; branch 2 at q = (0, 1/13, 1/5), ×4, 14 cm⁻¹, 1.7 km/s, 21 ps, 2.5%; branch 2 at q = (1/5, 0, 0), ×2, 13 cm⁻¹, 1.8 km/s, 28 ps, 2.3%; branch 1 at q = (1/5, 1/13, 1/5), ×8, 18 cm⁻¹, 1.7 km/s, 11 ps, 2.2%. The modes nearest Γ also stand for the longer waves that the mesh misses, so their shares, and those of the lowest frequencies, depend on the mesh.", "It would be 11% higher without four-phonon scattering, the same with one isotope of each element, and the same by relaxation times, which treat every collision as resisting the flow. Tunnelling between modes gives 36% of it, or 0.22 W/(m K), which is left out of the shares of the heat above. Our own correction for the longest sound waves, which phono3py's mesh samples poorly, gives 9% of the conductivity. In grains of 100 nm, whose walls scatter every phonon, it is 0.57 W/(m K), or 90% as much. That includes 0.23 W/(m K) of tunnelling, which was calculated again with the walls' scattering added to the modes' widths. Of the heat in those grains, tunnelling aside, half is carried below 32 cm⁻¹ and nine tenths below 118, and the lowest three branches carry 53%. With tunnelling, the conductivity within such a grain is 0.53 W/(m K) along a, 0.79 along b and 0.39 along c. Tunnelling isn't calculated again for the mean values without four-phonon scattering and with one isotope of each element, but is held at 0.22 W/(m K).", "By the fitted force constants, the lowest optical mode at Γ is 33 cm⁻¹, moving the atoms mostly along b, with 75% of its kinetic energy on Bi and 19% on Se (12% on Se1); and the lowest mode of the waves that double the cell, at q = (0, 0, 1/2), is 23 cm⁻¹, moving the atoms mostly along a, with 44% of its kinetic energy on Bi, 30% on Se (17% on Se1 and 14% on Se2), 16% on Br and 10% on Mn. Under 40 cm⁻¹ the fit can be off by tens of cm⁻¹, and can hide a weak instability. A mode can be low because its atoms are heavy, so these shares needn't show which atom is held most loosely.", "At 600 K its phonons are strongly damped. Heat then also shifts their frequencies, which is left out, and can change the value by a third or more.", "A separate calculation of its harmonic spectrum, by frozen waves, found no imaginary mode at its own wavevectors.", "The remaining notes are on the crystal's structure and ground state.", "The ground state's band edges weren't searched for again with spin–orbit coupling, so its gap with that may be too wide."]}, "run_times": {"this_property": ["Drawing of randomly displaced supercells: 2 s on 4 vCPUs (AMD EPYC).", "r²SCAN+rVV10 single point, 40 runs (spin-polarised): from 56 s (160 atoms, 1 k-point) to 7.9 min (200 atoms, 2×2×2 k-mesh) on 16 vCPUs, summing to 88 min.", "PBEsol+U single point, 2 runs (40 atoms, spin-polarised): 14 s (12 k-points) and 35 s (40 k-points) on 16 vCPUs (AMD EPYC).", "PBEsol+U relaxation (40 atoms, 12 k-points, spin-polarised, 7 steps): 36 s on 16 vCPUs (AMD EPYC).", "PBEsol+U single point with band energies, 3 runs (40 atoms, 40 k-points, spin-polarised): from 73 s (bands at 25 k-points) to 1.8 min (bands at 49 k-points) on 16 vCPUs (AMD EPYC), summing to 4.4 min.", "PBEsol+U DFPT permittivity and Born charges with their ground state (40 atoms, 24 k-points, 72-point k-mesh for the density and further k-points of its own for the field's response, spin-polarised): 23 min on 32 vCPUs (Intel Xeon).", "phono3py and FourPhonon, phonon Boltzmann transport with three-phonon scattering and randomly sampled four-phonon processes, after a fit of force constants to given forces (20 atoms, 325 three-phonon q-points): 3.5 min on 16 vCPUs (AMD EPYC).", "Together these used 38 vCPU-hours."]}}